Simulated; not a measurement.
{"film": "amorphous Y₂Si₂O₇", "guest": "Be", "charge": "+2", "method": "Plane-wave PAW DFT in our DFT code, at Γ, in fixed periodic cells with one added atom of the guest. Many starts were proposed by a learned potential, and r²SCAN found every structure here, with a cutoff of 330 eV, coarse grids and a held total spin. Energies are single points at those structures, with a free spin and the program's search for lower electronic states, in r²SCAN, r²SCAN+rVV10 and PBEsol at 570 eV, and in HSE06 and DD-PBE0 at 510 eV. (The cutoffs are smooth, and the program's warnings quote their upper ends, 10% higher.) Another method may prefer another site, spin or path than r²SCAN's. DD-PBE0 is PBE0 with 1/ε∞ of exact exchange, here 0.32. A full shell with a wide gap was tested for a magnetic state only in r²SCAN. There is no spin–orbit coupling, and no thermal or zero-point term. A cell's highest filled and lowest empty Kohn–Sham levels are given where they lie at the guest, shifted for its images, which can put them outside the gap.", "cells": "The film is modelled by 5 periodic cells, with no surface, which were chosen from 8 for a low energy and a wide gap. They were quenched from the melt, with springs to keep hot anions from pairing: 5 by the learned potential NEP89, under 1 GPa, at a median of about 9 K/ps. The learned potential PET-MAD-S 1.6 then annealed each briefly and kept whichever of 210 or more local disturbances lowered it, and r²SCAN+rVV10 relaxed it to zero stress. This record uses 2 of them.", "check_against_measurements": "This film and charge haven't been checked. In the method's main check, which it missed, singly charged ions' barriers in SiO₂ and As₂Se₃ were about a quarter too low. Six looser comparisons were from 56% too low to 31% too high, and four disputed or doubtful measurements were missed by factors of 2 to 9.", "known_errors": "Cells' barriers scatter by a median 21% of their mean. A missed chain leaves a barrier too high, and a missed site too low. Searched twice as hard from another seed, 11 barriers under 2.8 eV moved by a mean of 7% (37% at worst). Higher ones are usually too high: 11 moved by a mean of 12% (39% at worst), mostly downwards. The RPA, at r²SCAN's structures, differed from 113 full shells' barriers by a mean of 4%, and VASP's r²SCAN from 14 barriers by 1%. In cells four times as large, 9 barriers at charge +1 moved by a mean of 1.4%, and 3 other saddles weren't found again. Real films have rarer and deeper traps, and other defects, than a few small cells do.", "film_alone": {"atoms_in_a_cell": {"O": 70, "Si": 20, "Y": 20}, "density_g_per_cm3": 4.04, "r²SCAN_permittivity_at_Γ_as_a_median_of_three_cells": {"static": 10.99, "optical": 3.09}, "gap_at_Γ_eV": {"r²SCAN": 4.9, "r²SCAN+rVV10": 4.79, "PBEsol": 4.26, "HSE06": 6.02, "DD-PBE0": 7.46}}, "definitions": "A cell's barrier is the highest top on the lowest chain of hops found that takes the guest from its lowest site to a site at least 10 Å away, and counts from the lowest site. The search, in r²SCAN, pulled the guest from the low sites in many directions, ran elastic bands between some of them, converged the saddles that mattered, and relaxed to both sides of each. The other methods were run only at the first site and r²SCAN's one or two highest tops, so they can miss their own highest. It's that atom's own barrier, with no field and no other defect. The charge is the whole cell's, and the barrier has no correction for its images. The film's strain energy is that of its atoms as they stand, with the guest taken away, over the untouched film. Its lasting change compares the last site with the first, each emptied and relaxed. Two of the film's atoms count as bonded up to 0.33 Å over their covalent radii's sum, unless both are Si, Ge, B or P and they share two or more N, O or C neighbours. A bond is listed as broken or made only if their distance also changes by over 0.5 Å, and a metal's contacts with metals, Si or Ge aren't listed.", "this_charge's_mean_energy_over_the_stablest_at_mid-gap_eV": {"r²SCAN": 0.0, "HSE06": 0.0}, "mean_barrier_eV": {"r²SCAN": 2.82, "r²SCAN+rVV10": 2.81, "PBEsol": 2.5, "HSE06": 2.77, "DD-PBE0": 2.81}, "methods_spread_percent_of_r²SCAN's": 11, "methods_agree_on_the_cells'_order": true, "rates": {"about": "log₁₀ of the rate a second of such a move, from each method's mean barrier, with an assumed prefactor of 10¹³ a second, no field, and the film and the charge unchanged. An error of 0.2 eV is 1.5 powers of ten at 400 °C.", "100 °C": {"r²SCAN": -25.1, "r²SCAN+rVV10": -25.0, "PBEsol": -20.8, "HSE06": -24.4, "DD-PBE0": -25.0, "r²SCAN's_slowest_and_fastest_cells": [-32.8, -17.4]}, "400 °C": {"r²SCAN": -8.1, "r²SCAN+rVV10": -8.0, "PBEsol": -5.7, "HSE06": -7.7, "DD-PBE0": -8.0, "r²SCAN's_slowest_and_fastest_cells": [-12.4, -3.9]}}, "by_cell": {"cell 1": {"search": "7 paths that a learned potential proposed, 728 pulls (10 of them drawing together atoms of the film that had lost a bond) and 23 bands met 333 sites and 66 converged saddles, in 26,738 force calls, of which the last 7,285 gained little or nothing. It had gone on from a lower site that was found after it first ended.", "barrier_eV": {"r²SCAN": 3.39, "r²SCAN+rVV10": 3.38, "PBEsol": 2.94, "HSE06": 3.3, "DD-PBE0": 3.32}, "r²SCAN": {"lowest_site": {"film's_bonds_changed": {"broken": {"Y–O": 10, "Si–O": 1}, "made": {"Y–O": 8, "Si–O": 1}}, "neighbours_Å": "O 1.55, O 1.60, O 1.61", "guest's_Bader_charge_e": 1.76, "cell's_moment_μB": 0, "film's_strain_energy_eV": 4.06, "atoms_within_3.6_Å_of_the_guest_xyz": "O 1.40 -0.11 -0.66; O -0.69 -0.99 1.06; O -0.45 1.52 -0.22; O -0.62 0.04 -2.68; O 0.65 -2.55 -0.95; Y 1.76 2.04 -1.04; Si -1.92 2.15 -0.52; O 2.33 -0.31 1.86; O 1.61 2.29 1.45; O -1.05 0.93 2.93; Y 0.55 -0.58 3.15; Y 2.68 -1.85 0.22; O -3.08 1.15 -0.02; Y -1.40 -3.03 0.34; Y 1.67 -0.99 -2.75; Y -2.82 0.04 1.85; Si 2.80 1.21 1.56"}, "highest_top": {"distance_from_the_lowest_site_Å": 6.7, "film's_bonds_changed_since_then": {"broken": {"Y–O": 11, "Si–O": 1}, "made": {"Y–O": 11, "Si–O": 2}}, "neighbours_Å": "O 1.61, O 1.62, O 1.70, O 1.92, O 2.17", "guest's_Bader_charge_e": 1.76, "cell's_moment_μB": 0, "film's_strain_energy_eV": 4.41, "atoms_within_3.6_Å_of_the_guest_xyz": "O 1.40 0.09 -0.79; O -1.08 -1.18 -0.22; O 0.64 -0.43 1.52; O -1.35 0.96 0.98; O -0.70 0.99 -1.80; Si -2.34 -0.28 0.37; Si -0.31 0.62 2.30; Si 0.89 1.10 -1.95; Y 0.63 -2.49 0.50; O 0.35 2.12 2.47; O -3.17 0.27 -0.87; O 1.48 2.60 -1.73; O 2.62 2.00 1.09; O -0.84 3.36 -0.56; O 0.94 0.41 -3.41; Y 3.54 0.50 -0.18"}, "hops": [{"top_eV": 1.63, "neighbours_at_the_top_Å": "O 1.56, O 1.56, O 1.60", "next_site_eV": 1.06, "neighbours_there_Å": "O 1.54, O 1.54, O 1.63", "guest_moves_Å": 0.3, "film's_largest_move_Å": 1.6, "lesser_sites_passed": 2}, {"top_eV": 3.22, "neighbours_at_the_top_Å": "O 1.55, O 1.58, O 1.63, O 2.04", "next_site_eV": 2.62, "neighbours_there_Å": "O 1.58, O 1.62, O 1.63, O 1.64", "guest_moves_Å": 1.7, "film's_largest_move_Å": 2.4, "lesser_sites_passed": 1}, {"top_eV": 3.36, "neighbours_at_the_top_Å": "O 1.54, O 1.60, O 1.64", "next_site_eV": 1.57, "neighbours_there_Å": "O 1.58, O 1.59, O 1.62, O 1.75", "guest_moves_Å": 2.8, "film's_largest_move_Å": 1.3, "lesser_sites_passed": 2}, {"top_eV": 3.39, "neighbours_at_the_top_Å": "O 1.61, O 1.62, O 1.70, O 1.92, O 2.17", "next_site_eV": 2.34, "neighbours_there_Å": "O 1.52, O 1.62, O 1.65, O 1.85", "guest_moves_Å": 2.6, "film's_largest_move_Å": 1.1, "lesser_sites_passed": 1}, {"top_eV": 3.12, "neighbours_at_the_top_Å": "O 1.49, O 1.57, O 1.80", "next_site_eV": 1.83, "neighbours_there_Å": "O 1.51, O 1.52, O 1.53", "guest_moves_Å": 1.4, "film's_largest_move_Å": 0.6}, {"top_eV": 3.37, "neighbours_at_the_top_Å": "O 1.51, O 1.65, O 1.75, O 1.87, Si 2.02", "next_site_eV": 2.69, "neighbours_there_Å": "O 1.51, O 1.56, O 1.56", "guest_moves_Å": 3.0, "film's_largest_move_Å": 1.0, "lesser_sites_passed": 2}], "film's_bonds_changed_at_the_end": {"broken": {"Y–O": 7, "Si–O": 1}, "made": {"Y–O": 11, "Si–O": 1}}, "lasting_change_in_the_film_eV": -0.33}}, "cell 2": {"search": "11 paths that a learned potential proposed, 265 pulls and 15 bands met 144 sites and 48 converged saddles, in 11,324 force calls, of which the last 3,822 gained little or nothing.", "barrier_eV": {"r²SCAN": 2.25, "r²SCAN+rVV10": 2.24, "PBEsol": 2.06, "HSE06": 2.23, "DD-PBE0": 2.3}, "r²SCAN": {"lowest_site": {"film's_bonds_changed": {"broken": {"Y–O": 1}, "made": {"Y–O": 2}}, "neighbours_Å": "O 1.53, O 1.55, O 1.55", "guest's_Bader_charge_e": 1.76, "cell's_moment_μB": 0, "film's_strain_energy_eV": 3.15, "atoms_within_3.6_Å_of_the_guest_xyz": "O -0.47 1.27 -0.72; O 1.44 -0.46 -0.31; O -0.81 -0.53 1.21; Si -0.14 0.10 2.62; O -0.66 -1.63 -2.09; Si -1.98 1.83 -0.43; O 1.25 0.90 2.27; Si 1.81 -2.12 -0.34; Y 1.63 1.58 -1.69; Y -1.61 -2.65 0.27; O 0.58 -3.11 -0.02; O -3.12 0.70 -0.38; O -2.13 2.73 0.90; Y 3.35 -0.02 1.30"}, "highest_top": {"distance_from_the_lowest_site_Å": 7.2, "film's_bonds_changed_since_then": {"broken": {"Y–O": 4}, "made": {"Y–O": 3}}, "neighbours_Å": "O 1.55, O 1.61, O 1.84, O 2.11", "guest's_Bader_charge_e": 1.77, "cell's_moment_μB": 0, "film's_strain_energy_eV": 4.08, "atoms_within_3.6_Å_of_the_guest_xyz": "O 0.66 0.40 -1.35; O -1.29 0.91 0.28; O 0.91 -0.21 1.58; O -1.31 -1.64 0.23; Y -1.29 -0.31 2.23; Si 1.57 1.84 -1.14; O 1.06 2.54 0.25; O 0.97 -2.60 -0.48; Si -0.64 -2.76 -0.78; Si -2.67 1.12 -0.65; Y 0.93 -1.20 -2.96; O -2.43 0.73 -2.19; Si 2.32 0.22 2.45; O -0.87 -2.34 -2.32; Y -0.98 3.28 0.59; O 3.08 1.42 -1.09"}, "hops": [{"top_eV": 1.21, "neighbours_at_the_top_Å": "O 1.57, O 1.58, O 1.69", "next_site_eV": 0.59, "neighbours_there_Å": "O 1.53, O 1.55, O 1.57", "guest_moves_Å": 3.3, "film's_largest_move_Å": 0.8, "lesser_sites_passed": 4}, {"top_eV": 1.39, "neighbours_at_the_top_Å": "O 1.56, O 1.61, O 1.69", "next_site_eV": 0.62, "neighbours_there_Å": "O 1.60, O 1.68, O 1.70, O 1.70", "guest_moves_Å": 2.4, "film's_largest_move_Å": 0.7, "lesser_sites_passed": 2}, {"top_eV": 2.14, "neighbours_at_the_top_Å": "O 1.52, O 1.58, O 1.66", "next_site_eV": 0.99, "neighbours_there_Å": "O 1.52, O 1.53, O 1.57", "guest_moves_Å": 2.3, "film's_largest_move_Å": 1.8, "lesser_sites_passed": 1}, {"top_eV": 2.16, "neighbours_at_the_top_Å": "O 1.54, O 1.59, O 1.67", "next_site_eV": 1.22, "neighbours_there_Å": "O 1.62, O 1.63, O 1.66, O 1.73", "guest_moves_Å": 2.7, "film's_largest_move_Å": 1.6, "lesser_sites_passed": 5}, {"top_eV": 2.15, "neighbours_at_the_top_Å": "O 1.53, O 1.60, O 1.71, O 2.16, Y 2.58", "next_site_eV": 1.47, "neighbours_there_Å": "O 1.65, O 1.66, O 1.66, O 1.73", "guest_moves_Å": 1.6, "film's_largest_move_Å": 0.9, "lesser_sites_passed": 2}, {"top_eV": 2.25, "neighbours_at_the_top_Å": "O 1.55, O 1.61, O 1.84, O 2.11", "next_site_eV": 0.57, "neighbours_there_Å": "O 1.61, O 1.62, O 1.64, O 1.70", "guest_moves_Å": 4.1, "film's_largest_move_Å": 1.0, "lesser_sites_passed": 3}], "film's_bonds_changed_at_the_end": {"broken": {"Y–O": 9}, "made": {"Y–O": 7}}, "lasting_change_in_the_film_eV": 0.0}}}, "doubts": ["Some of these results are doubtful; see the notes after them."], "notes_on_the_results": {"doubts": ["In the single step over the highest top in cell 1, one of the film's atoms moves 1.1 Å, and the guest only 0.4 Å. That may be what frees the guest, or a lower chain may avoid it."]}, "run_times": ["further relaxations at one charge, in r²SCAN at the searches' cutoff, in our DFT code, 2 runs (111 atoms): 69 to 87 s each on one H100.", "a stretch of the search for hops, in r²SCAN at the searches' cutoff, in our DFT code, 6 runs (111 atoms): 340 to 1,272 s each on one H100.", "searches for saddles and their ends with a learned potential, and not DFT, 6 runs (111 atoms): 226 to 396 s each on one shared H100.", "saddles from proposed paths, in r²SCAN at the searches' cutoff, in our DFT code, 3 runs (111 atoms): 101 to 182 s each on one H100.", "relaxations of the film with the guest taken out, in r²SCAN at the searches' cutoff, in our DFT code, 3 runs (110 atoms): 225 to 364 s each on 4 vCPUs (AMD EPYC 9755).", "single points in r²SCAN, with the search for lower states, in our DFT code, 8 runs (110 to 111 atoms): 184 to 632 s each on 8 vCPUs (AMD EPYC 9755).", "bands that could complete a lower chain, in r²SCAN at the searches' cutoff, in our DFT code, 2 runs (111 atoms): 30 to 50 s each on one H100.", "single points in r²SCAN, then r²SCAN+rVV10, then PBEsol, with the search for lower states, in our DFT code, 6 runs (111 atoms): 144 to 282 s each on 8 vCPUs (AMD EPYC 9755).", "single points in HSE06, then DD-PBE0, with the search for lower states, in our DFT code, 6 runs (111 atoms): 16 to 29 s each on one H100."]}